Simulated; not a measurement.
{"formula": "CrNi6Al", "space_group": "P4/mmm", "property": "relaxed structure and formation energy", "method": {"name": "r²SCAN", "program": "dft", "known_error": "On magnetic metals in our tests, it missed measured formation enthalpies by 0.08 eV per atom and volumes by 2% on average. Its competing phases and elements may have used any of our builds. Put on one zero, their energies agreed within 0.13 meV per atom in nine of ten, but about one magnetic run in fifty ended in another state."}, "notes": ["A learned potential took the relaxation's first steps, and DFT finished it. No distortion of lower symmetry was looked for, except any that an order of spins or orbitals brings, so the crystal may be unstable against one.", "The hull is built from a list of measured and predicted phases of these elements, in the same method. Most of those were relaxed by a learned potential and then loosely by DFT, which in a few left the potential's cell as it was.", "In our tests the cohesive energies of 22 transition metals missed by 0.4 eV per atom on average, and a compound carries its elements' errors in proportion.", "The states at the Fermi level are averaged over about 0.1 eV.", "A label such as Ni1 counts that element's sites, in the structure's order.", "The formation energy is relative to antiferromagnetic bcc Cr, ferromagnetic fcc Ni and fcc Al.", "Our list of phases has no other structure of this formula, so none was compared.", "r²SCAN puts the magnetic metals Cr, Fe and Co too low in energy beside many of their compounds, so one that has been made can seem unstable, most of all where that element is among its competing phases. In our tests, the formation energies of CoSb, Co₂P, Zr₂Co, HfCo₂, FeGe, FeSi and Cr₃Si lay about 0.1 to 0.2 eV per atom above measured ones, but those of Pt's alloys with Cr or Fe (CrPt₃, FePt, FePt₃ and Fe₃Pt) lay about as far below.", "r²SCAN can give a metal moments that are too large, or that the real one lacks, and can choose the wrong order."], "structure": {"cell": {"a": 3.524, "c": 7.034}, "sites": [["Cr", "1a", 0, 0, 0], ["Ni", "1c", 0.5, 0.5, 0], ["Ni", "1d", 0.5, 0.5, 0.5], ["Ni", "4i", 0, 0.5, 0.2484], ["Al", "1b", 0, 0, 0.5]], "relaxed_in": "r²SCAN", "before_relaxation": {"source": "a calculated one from the Alexandria database", "space_group": "P4/mmm", "cell": {"a": 3.548, "c": 7.108}, "sites": [["Cr", "1a", 0, 0, 0], ["Ni", "1c", 0.5, 0.5, 0], ["Ni", "1d", 0.5, 0.5, 0.5], ["Ni", "4i", 0, 0.5, 0.2449], ["Al", "1b", 0, 0, 0.5]]}}, "values": {"formation_energy_eV_per_atom": -0.199, "energy_above_hull_meV_per_atom": 13, "cohesive_energy_eV_per_atom": 4.57, "band_gap_eV": 0.0, "states_at_fermi_level_per_eV_per_atom": 0.89, "unenhanced_sommerfeld_coefficient_mJ_per_K2_per_mol_of_atoms": 2.09, "density_g_per_cm3": 8.19, "volume_Å3_per_atom": 10.92, "magnetic_order": "ferromagnetic", "kind_of_order_is_decided_in_this_method": true, "net_moment_μB_per_formula_unit": 1.38, "dimensions_of_bonding": 3, "is_polar": false, "nearest_neighbours_Å": {"Cr–Ni": 2.48, "Ni–Ni": 2.48, "Ni–Al": 2.49}, "neighbours": {"Cr": "12 Ni (8 at 2.48 and 4 at 2.49 Å) [cuboctahedron]", "Ni1": "8 Ni at 2.48 Å and 4 Cr at 2.49 Å [cuboctahedron]", "Ni2": "4 Al at 2.49 Å and 8 Ni at 2.50 Å [cuboctahedron]", "Ni3": "2 Cr at 2.48 Å, 8 Ni (2 at 2.48, 4 at 2.49 and 2 at 2.50 Å) and 2 Al at 2.50 Å [cuboctahedron]", "Al": "12 Ni (4 at 2.49 and 8 at 2.50 Å) [cuboctahedron]"}, "shortest_distances_of_other_pairs_Å": {"Cr–Al": 3.52, "Cr–Cr": 3.52, "Al–Al": 3.52}, "lowest_mixture_of_other_formulas": [{"formula": "Ni3Al", "space_group": "Pm-3m", "share_of_atoms": 0.5, "formation_energy_eV_per_atom": -0.424, "structure_is_from": "the Materials Project"}, {"formula": "Ni", "share_of_atoms": 0.375}, {"formula": "Cr", "share_of_atoms": 0.125}], "energy_above_that_mixture_meV_per_atom": 13}, "notes_on_the_results": {"notes": ["The relaxed crystal is itself among the listed phases, one from Alexandria."]}, "run_times": {"relaxation_and_ground_state": ["The learned potential PET-OMat, first guess at the structure, which DFT may not use (8 atoms): 10 s on 4 vCPUs (AMD EPYC).", "r²SCAN single point, 9 runs: from 7 s (8 atoms, 486 k-points, light settings) to 40 s (16 atoms, 243 k-points, spin-polarised, light settings) on 4 vCPUs (AMD EPYC), summing to 3.5 min.", "r²SCAN single point, 4 runs (spin-polarised): from 20 s (16 atoms, 256 k-points, light settings) to 28 s (32 atoms, 128 k-points, light settings) on 16 vCPUs (AMD EPYC), summing to 97 s.", "r²SCAN relaxation, 2 runs (spin-polarised): 12 s (8 atoms, 432 k-points, 6 steps) and 32 s (16 atoms, 256 k-points, 4 steps) on 16 vCPUs (AMD EPYC).", "r²SCAN single point with band energies (8 atoms, 1,024 k-points, bands at 242 k-points, spin-polarised): 25 s on 16 vCPUs (AMD EPYC).", "Together these used 59 vCPU-minutes."]}}